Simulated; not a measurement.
{"material": "amorphous Ti₀.₆Si₀.₄O₂ on AlGaAs₂", "family": "amorphous insulators on silicon, germanium and other cubic channels", "design": {"channel": "AlGaAs2", "host": "Ti", "guest": "Si", "share": 0.4, "nitrogen": 0}, "what": "band alignment of amorphous Ti₀.₆Si₀.₄O₂ and AlGaAs₂(001), as the mean of 10 stacks", "method": "A stack is periodic, with two abrupt interfaces on AlGaAs₂(001), and has no native oxide, interlayer, hydrogen or fixed charge. Both of the channel's faces end in Al and Ga. The insulator has just enough extra anions to take the electrons of the faces' cut bonds. The channel is an unstrained, ordered cell of eight atoms, and not a random alloy. The insulator was melted and quenched between the faces by the learned potential PET-MAD, with every mass set to 25 u, under restraints that keep the channel whole, its back bonds free of anions, the anions apart and the film unpolarised. Then r²SCAN relaxed it for up to about eight steps at one k-point, with the channel's inner planes held, and lined up the two sides by the potentials at their atoms. The insulator's edges are medians over 6 cells of the glass alone, which PET-MAD quenched and r²SCAN relaxed. They are from PBE0 with 1/ε∞ of exact exchange, in one snapshot of PET-MAD's zero-point and 300 K vibrations. The channel's edges are HSE06's at r²SCAN's lattice, with the valence edge raised as spin–orbit coupling raises r²SCAN's. The code is our DFT code, but for the channel's lattice and spin–orbit shift and the glass's ε∞, which are VASP's. The optical permittivity is from r²SCAN in VASP.", "check_against_measurements": {"summary": "This method failed its check, against internal photoemission from one group on 12 channels and photoemission from seven groups on silicon. Between channels, a change in the insulator's conduction edge over the channel's valence edge was 0.68 eV off (root mean square), where 0.5 was allowed and predicting no change gives 0.70. A change of insulator was 0.69 eV off for electrons, against 0.64, and 0.87 for holes, against 0.92. Without silica, both were about twice as far off as predicting no change. Against internal photoemission, the conduction edges of insulators other than silica lay 0.5 eV too low on silicon, on average, and 0.5 eV too high on germanium. Barriers for holes were 0.7 eV too high on average, and Al₂O₃'s and HfO₂'s on silicon 0.9 to 2.3 eV too high. Nine of the alloy channels weren't compared, SiGe among them. The channel's gap, which the barrier for electrons subtracts, is unchecked, as are the density, the permittivity and the bonds.", "properties": {}}, "caveats": ["The potential feels no long-range field, and it sets where the ions near the interface end up, and so the interface's dipole. Melting eight pairs again in r²SCAN moved their mean barriers by up to 0.7 eV, and the standard errors leave that out.", "A stack has a gap if r²SCAN gives it over 0.3 eV at its one k-point. The others are averaged in, and the mean is unsound if they are the majority.", "By our own rule, a cell is partly crystallised if its cations' strongest Bragg peak is over half a perfect crystal's. Glassy ones have 0.15 to 0.4 of it, and some lie between.", "The hybrid's gaps of these glasses can miss those of real films by about 2 eV either way. Silica's is 9.9 eV against a measured 8.9 (Afanas'ev and Stesmans, 2000)."], "percent_of_stacks_with_a_gap": 90.0, "channel_gap_ev": 1.736, "values": {"electron_barrier_ev": 0.273, "hole_barrier_ev": 4.11, "insulator_gap_ev": 6.119, "density_g_cm3": 2.701, "optical_permittivity": 3.243}, "standard_errors_of_sampling": {"electron_barrier_ev": 0.113, "hole_barrier_ev": 0.119, "insulator_gap_ev": 0.179, "density_g_cm3": 0.052, "optical_permittivity": 0.07}, "standard_deviation_between_stacks_ev": 0.227, "with_the_glass_edges_from": {"r2scan": {"electron_barrier_ev": -0.773, "hole_barrier_ev": 2.736}, "hse06": {"electron_barrier_ev": -0.275, "hole_barrier_ev": 3.475}, "dielectric_dependent_pbe0_at_rest": {"electron_barrier_ev": 0.31, "hole_barrier_ev": 4.243}}, "partly_crystallised_but_counted_with_the_rest": {"stacks": "0 of 10", "cells_of_the_glass": "0 of 6"}, "definitions": "The barrier for holes is the channel's valence edge less the insulator's, and that for electrons is the insulator's conduction edge less the channel's. By our own rule, the glass's valence edge passes over one filled level for every 20 anions, which in oxides usually puts it 0.2 to 0.7 eV under the highest, and with nitrogen can put it further. Its conduction edge passes over up to as many empty levels that are spread over fewer than ten atoms.", "run_times": ["r²SCAN and HSE06 on the channel's crystal in our DFT code (8 atoms): 41 s on 16 vCPUs (AMD EPYC).", "melt, quench and vibrations of the glass with PET-MAD, 6 runs (105 atoms): 3,016 to 3,149 s each on 4 vCPUs (AMD EPYC).", "r²SCAN relaxation of the glass in our DFT code, 6 runs (105 atoms): 225 to 812 s each on 16 vCPUs (AMD EPYC, Intel Xeon).", "levels of the glass in our DFT code, once with HSE06 and twice with dielectric-dependent PBE0, 6 runs (105 atoms): 251 to 456 s each on 16 vCPUs (AMD EPYC, Intel Xeon).", "melt and quench of the insulator on the channel with PET-MAD, 10 runs (235 atoms): 505 to 1,388 s each on 16 vCPUs (AMD EPYC, Intel Xeon).", "r²SCAN relaxation of the stack in our DFT code, 10 runs (235 atoms): 285 to 1,510 s each on 16 vCPUs (AMD EPYC, Intel Xeon)."]}